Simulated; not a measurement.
{"formula": "I", "space_group": "Cmce", "property": "the gap and the moments in a hybrid functional", "method": {"name": "a hybrid functional, starting from the crystal as relaxed in r²SCAN+rVV10", "program": "dft", "settings": {"hybrid": "B3LYP"}, "run_in": "B3LYP", "as_run": ["The DFT code calculated the crystal as relaxed in r²SCAN+rVV10, with no atom moved, in B3LYP, which has 20% exact exchange at every range, with parameters fitted to molecules."], "in_general": "Bands and any moments are made self-consistent in the hybrid from the ground state's magnetic order, with atoms held and without spin–orbit coupling. The less a crystal screens, the more exact exchange it needs. In our tests against 125 nonmagnetic solids' measured gaps, HSE06 was mostly nearer where PBE0 gave under 5 eV, which averaged 0.5 too wide. PBE0 was nearer above. Beyond 6.5 eV both fell short. The DFT code gives the levels and the moments, and our own scripts find the band edges among them.", "caveats": ["Spin–orbit coupling, which is left out, may narrow this gap. In our tests on 207 iodides, pooled over methods from PBE and r²SCAN to hybrids and G₀W₀, it took 0.2 eV off the gap in the median, and up to 0.5."]}, "notes": ["The DFT code calculated the crystal as relaxed in r²SCAN+rVV10, with no atom moved, in B3LYP, which has 20% exact exchange at every range, with parameters fitted to molecules."], "structure": {"cell": {"a": 7.337, "b": 4.545, "c": 9.757}, "sites": [["I", "8f", 0, 0.1622, 0.1207]], "relaxed_in": "r²SCAN+rVV10", "starting_structure": "a measured one from the Crystallography Open Database"}, "values": {"band_gap_by_B3LYP_in_eV": 2.01}, "notes_on_the_results": {"notes": ["Band gap (B3LYP): 2.01 eV, indirect, from the zone-boundary point k = (0.5, 0.5, 0.5) to a point near k = (1, 0.11, 0). The least direct gap is 2.34 eV, at Γ. Spin–orbit coupling, which is left out, may narrow this gap. In our tests on 207 iodides, pooled over methods from PBE and r²SCAN to hybrids and G₀W₀, it took 0.2 eV off the gap in the median, and up to 0.5. r²SCAN+rVV10's own gap is 1.14 eV, from Γ to a point near k = (1, 0.11, 0), and its least direct gap is 1.33 eV. Here k is in the reciprocal axes of the conventional cell."]}, "run_times": {"this_calculation": ["B3LYP single point with band energies (4 atoms, 147 k-points, bands at 8 k-points): 72 s on 16 vCPUs (Intel Xeon)."]}}